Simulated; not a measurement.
{"formula": "Na2Hf(OH)6", "space_group": "R-3", "property": "large polarons", "method": {"name": "r²SCAN+rVV10, by Fröhlich's model and Feynman's solution of it, from the band masses, the Born charges and the vibrations at Γ, with the response to a field in r²SCAN", "program": "dft", "known_error": "In our tests on six simple semiconductors and halides, the electrons' coupling lay within 20% of the value that follows from measurements in five (listed by Devreese, arXiv:cond-mat/0004497) and was half of it in CuCl (whose measured phonon we took from memory), and holes, edges of d or f bands and compounds of Pb, Bi or Po weren't tested."}, "notes": ["Spin–orbit coupling is left out. Where an edge is made of the levels of Hf, other than s levels, it can change that carrier's mass severalfold, and the other values change with the mass.", "Masses are in electron masses, at the polar phonons' energy from each band edge, and α is the Fröhlich coupling. The model leaves out short-range forces, which can trap a carrier whatever its α.", "Here k is in the reciprocal vectors of the cell that is given.", "The remaining notes are on the crystal's structure and ground state.", "The gap in r²SCAN+rVV10 is typically 20 to 30% too narrow, by our tests."], "caution": "Some of these results are doubtful; see the notes after them.", "structure": {"cell": {"a": 5.913, "c": 14.005}, "sites": [["Na", "6c", 0, 0, 0.332], ["Hf", "3a", 0, 0, 0], ["O", "18f", 0.0037, 0.2966, 0.0819], ["H", "18f", -0.0266, 0.7034, 0.8499]], "relaxed_in": "r²SCAN+rVV10", "starting_structure": "a measured one from the Crystallography Open Database"}, "values": {"electron_frohlich_coupling": null, "electron_polaron_binding_meV": null, "electron_polaron_mass_m_e": null, "hole_frohlich_coupling": null, "hole_polaron_binding_meV": null, "hole_polaron_mass_m_e": null, "mean_longitudinal_polar_phonon_meV": null}, "ground_state": {"method": "r²SCAN+rVV10", "program": "dft", "energy_above_hull_meV_per_atom": 11, "magnetic_order": "none"}, "notes_on_the_results": {"notes": ["A vibration at Γ is imaginary, at 189i cm⁻¹, so the crystal would distort. That vibration's kinetic energy is 71% H and 22% O.", "ε∞ is 2.60. What follows is for the undistorted crystal, and leaves out any vibration that stays imaginary with the long wave's own field. By the others, 1/ε∞ − 1/ε₀, as a mean over directions, is 0.435, which is over 1/ε∞, as it can be only in an unstable crystal. The longitudinal polar modes that screen most lie between 11 and 72 meV. One mean stands for them only roughly. Of all this, only ε∞ counts as a value.", "Electrons, at Γ: the conductivity mass is 0.48, and α uses ⟨√m⟩² = 0.48. Summed over the polar modes, α is 6.65, and with a mean phonon of 37 meV the length √(ħ/2mω) is 14.6 Å. The polaron is bound by 280 meV, and its mass is 4.8. The polaron's binding and mass are unsure, since so strongly coupled a carrier may well trap itself and hop, which a large polaron's model doesn't describe. None of these numbers for the electrons counts as a value, since the crystal would distort.", "Holes, at a point near k = (0.06, 0.51, 0.33): the conductivity mass is 5.8, and α uses ⟨√m⟩² = 8.1. Summed over the polar modes, α is 24.44, and with a mean phonon of 41 meV the length √(ħ/2mω) is 3.4 Å. The polaron is bound by 2740 meV, and its mass is 170000. With the band's anisotropy, the coupling is taken to add to the polaron's mass as α = 35.42 would in a round band. By direction and band, the masses run from about 3.3 to 42 or more, so one mass stands for them only roughly. The polaron's binding and mass are unsure, since so strongly coupled a carrier may well trap itself and hop, which a large polaron's model doesn't describe. None of these numbers for the holes counts as a value, since the crystal would distort, and since in r²SCAN+rVV10 another valley at Γ, or a flat stretch of the band, lies within 0.05 eV of their edge, and the model leaves that out."]}, "run_times": {"this_property": ["r²SCAN+rVV10 finite-difference Γ-point phonons with their ground state (15 atoms, 4×4×4 k-mesh): 55 s on 16 vCPUs (Intel Xeon).", "r²SCAN DFPT permittivity and Born charges with their ground state (15 atoms, 4×4×4 k-mesh, further k-points of its own for the field's response): 7 s on 16 vCPUs (Intel Xeon).", "r²SCAN+rVV10 single point with band energies, 2 runs (15 atoms, 4×4×4 k-mesh): 9 s (bands at 77 k-points) and 15 s (bands at 393 k-points) on 16 vCPUs (Intel Xeon).", "r²SCAN+rVV10 single point with band energies, 3 runs (15 atoms, 4×4×4 k-mesh): from 12 s (bands at 1 k-point) to 13 s (bands at 3 k-points) on 4 vCPUs (Intel Xeon), summing to 37 s.", "Together these used 25 vCPU-minutes."]}}